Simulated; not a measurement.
{"formula": "TbScO3", "space_group": "Pnma", "property": "lattice thermal conductivity", "of": {"temperature_K": 300}, "method": {"name": "the phonons' Boltzmann equation with three-phonon, four-phonon and isotope scattering, and wave-like tunnelling between branches, on forces from r²SCAN", "program": "Our DFT code, phono3py 4.13 and FourPhonon 1.3, with our own scripts for the force constants", "known_error": "In our test of r²SCAN near 300 K on 44 crystals that are bonded in three dimensions, it lay typically 13% above single crystals' measured values and 50% above polycrystals', and one in ten was off by a factor of 2."}, "notes": ["The conductivity is a mean over directions, for the perfect lattice as it is at 0 K, whether or not that survives to this temperature.", "The force constants were fitted to the forces in 70 randomly displaced supercells, with Born charges found by perturbation theory in our DFT code with r²SCAN.", "The strongest bonds set the cubic forces' share, which says little of a loosely held atom.", "The carriers' medians are weighted by the heat that each mode carries, and that of the free path needn't be the product of the other two. These medians follow whichever modes still carry the heat, so more scattering can raise them.", "Branches are counted from the lowest at each wavevector.", "The phonons' mesh has 315 wavevectors, and a listed mode's share of the heat is that of all its equivalent wavevectors together. The modes nearest Γ also stand for the longer waves that the mesh misses, so their shares, and those of the lowest frequencies, depend on the mesh.", "Tunnelling between branches is in the conductivity, and is left out of the shares of the heat and of the medians.", "The 4f levels of Tb, which scatter phonons and hold heat in a real crystal, are left out.", "An element's sites are numbered in the order in which the structure lists them.", "Wavevectors q are in the reciprocal axes of the conventional cell.", "Our tests of these vibrations against measurement had no crystal with a partly filled 4f shell in the core.", "The remaining notes are on the crystal's structure and ground state.", "Tb is calculated as trivalent, with its 4f electrons held in the core, so their moment and levels are left out. Its PAW file is pslibrary's, regenerated with an added f projector that was set by agreement with VASP.", "Tb's filled 4f level can really lie above the anions' bands, and narrow the gap greatly.", "The gap in r²SCAN is usually too narrow, unless a real 4f level lies inside it."], "caution": "The crystal's structure or ground state is in some doubt; see the notes after the results.", "values": {"conductivity_W_per_m_K": 3.7, "conductivity_by_axis_W_per_m_K": {"a": 3.8, "b": 3.5, "c": 3.8}, "isotopically_pure_conductivity_W_per_m_K": 3.7, "conductivity_in_100_nm_grains_W_per_m_K": 2.5, "conductivity_by_axis_within_one_100_nm_grain_W_per_m_K": {"a": 2.5, "b": 2.5, "c": 2.5}, "frequency_below_which_heat_is_carried_in_100_nm_grains_cm-1": {"50%": 75, "90%": 337}, "percent_of_heat_by_the_lowest_three_branches_in_100_nm_grains": 57, "lattice_thermal_diffusivity_mm2_per_s": 1.4, "isochoric_heat_capacity_MJ_per_m3_K": 2.66, "heat_carriers": {"median_free_path_nm": 52, "median_speed_km_per_s": 3.2, "median_lifetime_ps": 13, "percent_of_heat_capacity_that_carries_half_the_heat": 0.28}, "frequency_below_which_heat_is_carried_cm-1": {"50%": 57, "90%": 272}, "percent_of_heat_by_frequency_cm-1": {"0 to 50": 39, "50 to 100": 37, "100 to 150": 6, "150 to 200": 2, "200 to 250": 4, "250 to 300": 4, "300 to 350": 2, "350 to 400": 2, "over 400": 4}, "percent_of_heat_by_branch": {"1": 20, "2": 21, "3": 31, "4": 2, "5": 1, "6": 1, "7 to 60": 24}, "modes_that_carry_the_most_heat": [{"branch": 3, "at": "q = (1/7, 0, 0)", "equivalent_wavevectors": 2, "frequency_cm-1": 57, "speed_km_per_s": 6.3, "lifetime_ps": 29, "percent_of_heat": 7.5}, {"branch": 3, "at": "q = (0, 0, 1/9)", "equivalent_wavevectors": 2, "frequency_cm-1": 45, "speed_km_per_s": 6.3, "lifetime_ps": 32, "percent_of_heat": 6.2}, {"branch": 3, "at": "q = (1/7, 1/5, 0)", "equivalent_wavevectors": 4, "frequency_cm-1": 76, "speed_km_per_s": 5.3, "lifetime_ps": 17, "percent_of_heat": 5.2}, {"branch": 1, "at": "q = (0, 0, 1/9)", "equivalent_wavevectors": 2, "frequency_cm-1": 23, "speed_km_per_s": 3.3, "lifetime_ps": 84, "percent_of_heat": 4.6}, {"branch": 1, "at": "q = (0, 1/5, 0)", "equivalent_wavevectors": 2, "frequency_cm-1": 29, "speed_km_per_s": 3.4, "lifetime_ps": 50, "percent_of_heat": 3.9}, {"branch": 3, "at": "q = (0, 1/5, 1/9)", "equivalent_wavevectors": 4, "frequency_cm-1": 65, "speed_km_per_s": 5.0, "lifetime_ps": 14, "percent_of_heat": 3.6}, {"branch": 2, "at": "q = (1/7, 0, 1/9)", "equivalent_wavevectors": 4, "frequency_cm-1": 39, "speed_km_per_s": 3.3, "lifetime_ps": 28, "percent_of_heat": 3.3}, {"branch": 2, "at": "q = (1/7, 1/5, 1/9)", "equivalent_wavevectors": 8, "frequency_cm-1": 48, "speed_km_per_s": 3.1, "lifetime_ps": 17, "percent_of_heat": 3.2}], "heat_capacity_weighted_anharmonic_linewidth_percent_of_frequency": 3.3, "cubic_forces_at_classical_thermal_displacements_percent_of_harmonic": 14, "four_phonon_percent_of_heat_carrying_phonons_scattering": 15, "tunnelling_percent_of_conductivity": 13}, "measured": ["Measured: thermal conductivity 2.9 W/(m K) (350 K, 3-omega)."], "structure": {"cell": {"a": 5.726, "b": 7.915, "c": 5.434}, "sites": [["Tb", "4c", 0.063, 0.25, 0.4802], ["Sc", "4a", 0, 0, 0], ["O", "4c", 0.4464, 0.25, 0.627], ["O", "8d", 0.1945, 0.5664, 0.6919]], "relaxed_in": "r²SCAN", "starting_structure": "a measured one from the Crystallography Open Database"}, "ground_state": {"method": "r²SCAN", "program": "our DFT code", "energy_above_hull_meV_per_atom": 4, "magnetic_order_without_4f_moments": "none"}, "notes_on_the_results": {"notes": ["The conductivity would be 17% higher without four-phonon scattering, and unchanged in the relaxation-time approximation.", "Our own correction for the longest sound waves, which phono3py's mesh samples poorly, gives 18% of the conductivity.", "The grains' walls are taken to scatter every phonon. The conductivity in grains includes 0.47 W/(m K) of tunnelling, which was calculated again with the walls' scattering added to the modes' widths. The values by axis within one grain include tunnelling.", "Tunnelling isn't calculated again for the mean values without four-phonon scattering and with one isotope of each element, but is held at 0.47 W/(m K).", "By the fitted force constants, the lowest optical mode at Γ is 82 cm⁻¹, with 72% of its kinetic energy on Tb and 22% on O (21% on O2); and the lowest mode of the waves that double the cell, at q = (1/2, 0, 1/2), is 41 cm⁻¹, moving the atoms mostly along b, with 74% of its kinetic energy on Tb and 19% on O (18% on O2). A mode can be low because its atoms are heavy, so these shares needn't show which atom is held most loosely.", "A separate calculation of its harmonic spectrum, by frozen waves, found no imaginary mode at its own wavevectors.", "The remaining notes are on the crystal's structure and ground state.", "Only estimates put some other structures of this formula higher, so one may still be lower. They rest partly on a stored DFT result in VASP's r²SCAN, shifted by a fit to the scale of our DFT code's r²SCAN, and partly on a structure that a learned potential relaxed, and DFT didn't."]}, "run_times": {"this_property": ["Drawing of randomly displaced supercells: 2 s on 4 vCPUs (AMD EPYC).", "Our DFT code, r²SCAN single point, 74 runs: from 9 s (60 atoms, 6 k-points) to 28 s (100 atoms, 2×2×2 k-mesh) on 16 vCPUs, summing to 18 min.", "Our DFT code, r²SCAN DFPT permittivity and Born charges with their ground state (20 atoms, 36 k-points, 144-point k-mesh for the field's response in a reduced basis): 74 s on 16 vCPUs (AMD EPYC).", "phono3py and FourPhonon, phonon Boltzmann transport with three-phonon scattering and randomly sampled four-phonon processes, after a fit of force constants to given forces (20 atoms, 315 three-phonon q-points): 5.7 min on 16 vCPUs (AMD EPYC).", "Together these used 6.8 vCPU-hours."]}}